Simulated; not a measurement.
{"formula": "MgRh4Zn2Al", "space_group": "P4/mmm", "property": "plasma frequency and Fermi velocity", "method": {"name": "r²SCAN", "program": "The DFT code and BoltzTraP2 26.3.1", "known_error": "In our tests on 28 metals, its plasma frequencies missed the measured ones by 13% in the median and were mostly too high, most of all in the magnets Fe and FeSn, at 1.7 and 2.6 times the measured."}, "notes": ["BoltzTraP2 interpolated the bands from 1152 irreducible k-points. The sums over the Fermi surface are at 300 K, without spin–orbit coupling. The plasma frequency is Drude's, unscreened. All electrons are taken to have one mean free path λ, which isn't calculated. Correlations that make electrons heavier are left out."], "values": {"plasma_frequency_eV": 6.33, "rms_fermi_velocity_1e5_m_per_s": 7.45, "resistivity_times_mean_free_path_1e-16_ohm_m2": 9.46, "lowest_plasma_frequency_eV": 6.26, "highest_plasma_frequency_eV": 6.37, "resistivity_times_mean_free_path_along_best_axis_1e-16_ohm_m2": 9.27, "resistivity_times_mean_free_path_along_worst_axis_1e-16_ohm_m2": 9.85}, "structure": {"cell": {"a": 4.242, "c": 6.03}, "sites": [["Mg", "1a", 0, 0, 0], ["Rh", "4i", 0, 0.5, 0.2586], ["Zn", "1b", 0, 0, 0.5], ["Zn", "1c", 0.5, 0.5, 0], ["Al", "1d", 0.5, 0.5, 0.5]], "relaxed_in": "r²SCAN", "starting_structure": "a calculated one from the Open Quantum Materials Database"}, "ground_state": {"method": "r²SCAN", "program": "dft", "energy_above_hull_meV_per_atom": 2, "magnetic_order": "none"}, "notes_on_the_results": {"notes": ["The plasma frequency is 6.37 eV in the ab plane and 6.26 along c, with a root mean square of 6.33. On their own k-mesh, these sums have 0.37 states per eV and atom at the Fermi level.", "The resistivity times λ is 9.27 × 10⁻¹⁶ Ω m² in the ab plane and 9.85 along c, with a harmonic mean of 9.46."]}, "run_times": {"this_property": ["r²SCAN single point with band energies, 2 runs (8 atoms, 392 k-points): 14 s (bands at 75 k-points) and 16 s (bands at 189 k-points) on 4 vCPUs (AMD EPYC).", "r²SCAN single point with band energies, 5 runs (8 atoms, 392 k-points): from 9 s (bands at 320 k-points) to 18 s (bands at 1,152 k-points) on 16 vCPUs (AMD EPYC), summing to 64 s.", "BoltzTraP2, band interpolation and Boltzmann transport, 4 runs (8 atoms, 9 bands): from 16 s (450 irreducible k-points) to 21 s (1,152 irreducible k-points) on 4 vCPUs (AMD EPYC), summing to 76 s.", "Together these used 24 vCPU-minutes."]}}